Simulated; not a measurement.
{"property": "capture of carriers at a defect's level", "host": "SiGe, ordered as zinc blende (the real alloy is random)", "formula": "SiGe", "space_group": "F-43m", "defect": "Zn on a site of Si", "symbol": "Zn_Si", "level": "(-1/-2)", "series": ["Capture at the levels of Zn_Si in SiGe, ordered as zinc blende (the real alloy is random)", "Capture at the (-1/-2) level of Zn_Si in SiGe, ordered as zinc blende (the real alloy is random), alone and with a neighbouring defect", "Capture at the (-1/-2) level of defects on a site of Si in SiGe, ordered as zinc blende (the real alloy is random)", "Capture at the (-1/-2) level of Zn on a group-IV site, in several hosts"], "method": "Every value is calculated by DFT, and not measured, in our plane-wave PAW DFT code. Each is under its method's name: the screened hybrid HSE06; DD-r²SCAN, which is r²SCAN with a share of 1/ε∞ = 0.081 of unscreened exact exchange; the middle-range hybrid HISS; or plain r²SCAN, whose gap is too narrow. The cell has 216 sites, on r²SCAN's lattice, with a shifted 2×2×2 k-mesh and smooth cutoffs centred on 360 eV (HSE06 and HISS) and 390 eV (DD-r²SCAN and r²SCAN). The defect's runs and the band edges take large frozen cores for Ge. Each charge's start came from a search of many sites, shapes and spins in r²SCAN and HSE06. HSE06 relaxed those starts. To find two states that a downhill path joins, one charge's structure is then given the other charge and relaxed. Each method relaxed both states at those spins, and followed each along the line through the minima, with closed shells kept unpolarised. Lower electronic states were searched for at both minima's structures, and not at the other points. The points take a looser SCF tolerance than the default, which moved a test's energy by under 0.2 meV. Where the carrier leaves its orbital on the defect, the difference of the two curves is extended as a straight line. Levels have Kumagai and Oba's correction (Phys. Rev. B 89, 195205), and count from that method's own band edges. Cross-sections follow Alkauskas, Yan and Van de Walle (Phys. Rev. B 90, 075202), on each method's anharmonic curves. All take HSE06's electron–phonon coupling with the bands within 26 meV of the edge, uncorrected for the cell's charge, and a point charge's Sommerfeld factor at HSE06's harmonic mean mass. That analysis is by our own code. There is no spin–orbit coupling, dispersion term, vibrational entropy or narrowing of the gap by vibrations.", "lab_check": {"result": "This kind missed most of the marks that were set before it was compared with measurements. Only its levels passed. The figures are HSE06's, mostly for Si, Ge and GaN, and no gate oxide or silicon nitride was checked.", "levels": "Passed in HSE06 and DD-r²SCAN, and missed in the other two. 55 of 57 were found, and missed by 0.13 eV on average (10% of the gap), and by up to 0.67. DD-r²SCAN's missed by 0.13, HISS's by 0.18 and r²SCAN's by 0.28. Differences within a host missed by 0.14 eV, which is 90% of their mean size, though those over 0.2 eV had the right sign in 93% of pairs. The only three in oxides (Ga₂O₃ and ZnO) were all about 0.4 eV too shallow (34 to 71% of their depth). HSE06's gaps of GaN and AlN are 8% too narrow, and the other hybrids' 5 to 16% too wide. Oxides' gaps may be further off.", "relaxation_energies": "Missed. 20 were too large by 0.17 eV on average (53% of the measured mean), as an offset and not a factor, and the other hybrids' were larger still. In GaN about 0.07 eV of that comes from how the measured ones are defined. Changes within a host were good to 28%, and those over 0.1 eV had the right sign in 96% of pairs. Ten phonon energies were 37% too low, largely as they leave out the ions beyond the cell.", "light": "Missed. All 16 energies were too low, by 0.45 eV on average (17%; DD-r²SCAN's missed by 12% and HISS's by 11%) and by up to 1.3 in ZnO, though changes over 0.2 eV within a host all had the right sign. Ten widths in GaN were within 11% on average, but their order was unreliable.", "cross_sections": "Missed badly. 30 of 44 got a value. The 16 that release under three times their relaxation energy were off by a median factor of 10, and by up to 10⁵. The other 14 were off by a median factor of about 6,000, and by up to 10¹⁰ or more, nearly all too low, as were all 7 at attractive centres.", "barriers": "Missed. The cross-sections' own had a value for only 11, which missed by 0.02 eV on average, or as much as their size. Of the 16 classical barriers on the curves, 8 were under 0.1 eV, and the rest were 0.12 to 2.3 eV. So a high barrier or a small cross-section here doesn't show that the real capture is slow."}, "known_error": "A random sample, of 69 levels of 25 defects, was repeated in HSE06 in a cell about twice as large, at one k-point. In gaps over 2 eV the levels moved by 0.3% of the gap on average, the relaxation energies by 1.5% of their mean and the barriers by 5% of theirs. In narrower gaps those were 1.3%, 7% and 27%, the last mostly in a few cases. Cross-sections typically moved under twofold, but at worst by over 10⁵ (in Ge). By the later, fuller set of those repeats, about one in nine distances between the minima, and one in seven Huang–Rhys factors, moved by 10% or more. Searching 26 crossings in all coordinates changed their barriers by about 20% of their mean, and lowered 5 by over 0.1 eV. In a small cell, VASP's HSE06 repeated 172 sums of the two relaxation energies to 0.3% of their mean in the wider gaps, and to 0.5% in the narrower. In one more it ended in another electronic state, and was 55% higher. A barrier that rests on an extended curve is rough. Searching 47 defects again, with three times the random moves, found a state that was over 0.1 eV lower at 5 of their 154 stable charges (3%), all in oxides.", "definitions": "Q is the mass-weighted distance along the straight line from the higher charge's minimum (x = 0) to the lower's (x = 1). A charge's relaxation energy is its energy at the other's structure above its own minimum. Its phonon energy is from the cell's curvature along Q about that minimum, and its Huang–Rhys factor counts the phonons in its relaxation. A barrier on the curves is the least classical energy at which the two states meet, with the carrier at its band's edge. Tunnelling or a crossing off the line can make a real activation energy far lower, and a repulsive centre's field adds to it. Marcus's is (released − λ)²/4λ, for the mean relaxation energy λ, where the two are within twofold. A capture is inverted if it releases more than the final charge's relaxation energy. Light's energies are vertical ones, between the level and that band's edge. They're given where they lie in the gap and both charges keep the carrier on the defect, and don't show that it glows. A width is at half height, for a Gaussian. It takes one vibration along the line for all those in the cell, and so is narrower than they would give wherever soft and stiff ones both take part. A cross-section is for direct capture by many phonons alone, into one final structure, and is the coefficient over √(3kT/m), with the density-of-states mass. It leaves out capture through excited or hydrogen-like states, other vibrations, Auger capture and light, so a real one can be far larger. The carrier is taken to be in its band, though many oxides trap holes by themselves. A host's atom between the sites, with an empty site beside it, has sometimes just swung aside by about 1 Å, with its bonds whole. A small v is a vacancy.", "notes_with_values_in_HSE06_unless_they_name_another_method": ["Some of these results are doubtful; see the notes after them."], "band_gap_eV": {"HSE06": 1.09, "DD-r²SCAN": 1.1, "HISS": 1.35, "r²SCAN": 0.77}, "level_above_valence_band_eV": {"HSE06": 0.39, "DD-r²SCAN": 0.38, "HISS": 0.52}, "distance_between_the_minima_u½Å": {"HSE06": 1.65, "DD-r²SCAN": 1.49, "HISS": 1.82}, "longest_move_of_an_atom_Å": {"HSE06": 0.08, "DD-r²SCAN": 0.06, "HISS": 0.1}, "states": [{"charge": -1, "net_spin_μB": 1, "structure_in_HSE06": "One Zn lies on a 4-fold site of Si, with 4 Ge at 2.39 to 2.54 Å.", "relaxation_is_a_rough_one_from_an_extended_curve_in": "HSE06 and DD-r²SCAN", "relaxation_energy_eV": {"HISS": 0.13}, "phonon_energy_meV": {"HSE06": 18, "DD-r²SCAN": 15, "HISS": 19}, "Huang_Rhys_factor": {"HSE06": 3.3, "DD-r²SCAN": 2.3, "HISS": 6.8}}, {"charge": -2, "net_spin_μB": 0, "structure_in_HSE06": "One Zn lies on a 4-fold site of Si, with 4 Ge at 2.39 Å.", "relaxation_energy_eV": {"HSE06": 0.15, "DD-r²SCAN": 0.12, "HISS": 0.21}, "phonon_energy_meV": {"HSE06": 22, "DD-r²SCAN": 22, "HISS": 24}, "Huang_Rhys_factor": {"HSE06": 6.6, "DD-r²SCAN": 5.5, "HISS": 8.6}}], "electron_capture": {"reaction": "Zn_Si(-1) + e⁻ → Zn_Si(-2)", "centre": "repulsive", "energy_released_eV": {"HSE06": 0.71, "DD-r²SCAN": 0.72, "HISS": 0.83}, "barrier_rests_on_an_extended_curve_in": "DD-r²SCAN", "barrier_on_the_curves_eV": {"HSE06": 0.38, "DD-r²SCAN": "0.6 to 0.9, by where the extension begins", "HISS": 0.36}, "Marcus's_barrier_eV": {"HISS": 0.64}, "emitted_light_eV": {"HSE06": 0.56, "DD-r²SCAN": 0.6, "HISS": 0.62}, "its_width_at_0_K_eV": {"HSE06": 0.14, "DD-r²SCAN": 0.14, "HISS": 0.17}, "absorbed_light_that_frees_the_carrier_eV": {"HISS": 0.96}, "doubts_on_the_cross_section": "In HSE06 the capture releases over three times its relaxation energy, where one vibration gives far too little, and other routes usually take over.", "direct_multiphonon_cross_section_at_300_K_cm²": {"HSE06": 2.7e-22, "HISS": 5e-22}, "its_range_among_the_hybrids_in_decades": 0.3, "in_HSE06": {"coupling_eV_per_u½Å": 0.005, "coupling_taken_at": "Zn_Si(-1)", "Sommerfeld_factor_at_300_K": 0.045, "coefficient_at_300_K_cm³_per_s": 5.5e-15, "cross_section_cm²": {"150 K": "under 1e-24", "450 K": 1.1e-20}, "its_activation_energy_near_300_K_eV": 0.26}}, "hole_capture": {"reaction": "Zn_Si(-2) + h⁺ → Zn_Si(-1)", "centre": "attractive", "energy_released_eV": {"HSE06": 0.39, "DD-r²SCAN": 0.38, "HISS": 0.52}, "barrier_rests_on_an_extended_curve_in": "HSE06, DD-r²SCAN and HISS", "barrier_on_the_curves_eV": {"HISS": "0.3 to 1.4, by where the extension begins"}, "Marcus's_barrier_eV": {"HISS": 0.19}, "emitted_light_eV": {"HISS": 0.39}, "absorbed_light_that_frees_the_carrier_eV": {"HSE06": 0.53, "DD-r²SCAN": 0.5, "HISS": 0.73}, "doubts_on_the_cross_section": "In HSE06 the capture releases over three times its relaxation energy, where one vibration gives far too little, and other routes usually take over. An attractive centre often captures much faster through its hydrogen-like states.", "direct_multiphonon_cross_section_at_300_K_cm²": {"DD-r²SCAN": 2.5e-20}, "its_range_among_the_hybrids_in_decades": 1.4}, "agreement_between_methods": {"the_level_lies": {"in the gap's lower half": "HSE06, DD-r²SCAN and HISS"}, "the_electron's_capture_is": {"inverted": "HSE06, DD-r²SCAN and HISS"}, "the_hole's_capture_is": {"inverted": "HSE06, DD-r²SCAN and HISS"}, "range_of_λ_among_the_hybrids_as_percent_of_its_mean": 78}, "atoms_in_HSE06": {"orbital_that_takes_the_carrier": "By Löwdin's projections at x = 0.5 and one k-point, which can make like atoms differ, it has 27% on Ge4 (mostly p), and 19% on the half of the atoms that is furthest from the defect.", "bonds_and_near_distances_that_change_most_Å_from_-1_to_-2": ["Ge4–Zn1 2.536 → 2.390", "Si3–Ge5 2.413 → 2.390", "Si4–Ge6 2.412 → 2.390", "Si5–Ge7 2.412 → 2.390", "Ge3–Si1 2.403 → 2.381", "Ge2–Si2 2.403 → 2.381"], "columns": "atom | place at x = 0, in Å from the defect's middle | move to x = 1, in Å | moments at x = 0 and 1, in μB", "nearest_atoms": ["Zn1 | 0.00 0.00 0.00 | -0.04 -0.04 -0.04 | 0.11 0.00", "Ge1 | 1.33 -1.47 1.33 | 0.01 0.05 0.01 | 0.03 0.00", "Ge2 | -1.47 1.33 1.33 | 0.05 0.01 0.01 | 0.03 0.00", "Ge3 | 1.33 1.33 -1.47 | 0.01 0.01 0.05 | 0.03 0.00", "Ge4 | -1.46 -1.46 -1.47 | 0.04 0.04 0.04 | 0.25 0.00", "Si1 | 2.71 2.71 -0.08 | 0.01 0.01 0.00 | 0.03 0.00", "Si2 | -0.08 2.71 2.71 | 0.00 0.01 0.01 | 0.03 0.00", "Si3 | -2.81 -2.81 -0.02 | 0.00 0.00 -0.06 | 0.03 0.00", "Si4 | -0.02 -2.81 -2.81 | -0.06 0.00 0.00 | 0.03 0.00", "Si5 | -2.81 -0.02 -2.81 | 0.00 -0.06 0.00 | 0.03 0.00", "Ge5 | -4.20 -4.20 -1.42 | -0.01 -0.01 0.00 | 0.03 0.00", "Ge6 | -1.42 -4.20 -4.20 | 0.00 -0.01 -0.01 | 0.03 0.00", "Ge7 | -4.20 -1.42 -4.20 | -0.01 0.00 -0.01 | 0.03 0.00"]}, "curves_in_HSE06": {"columns": "x | Q in u½Å | the cell's energy in eV above its own minimum, of Zn_Si(-1) | of Zn_Si(-2). Brackets mark a point that the curve leaves out, as one charge's electrons are changing their state there or before it, and a dash one that wasn't obtained.", "points": ["-5.27 | -8.69 | 2.555 | –", "-3.76 | -6.21 | 1.380 | (2.473)", "-2.42 | -3.99 | 0.591 | 1.425", "-1.15 | -1.90 | 0.137 | 0.620", "0.00 | 0.00 | 0.000 | 0.146", "0.25 | 0.41 | 0.007 | 0.084", "0.50 | 0.83 | 0.019 | 0.038", "0.75 | 1.24 | 0.031 | 0.010", "1.00 | 1.65 | (0.056) | 0.000", "1.95 | 3.22 | (0.207) | 0.159", "2.82 | 4.65 | – | 0.638", "3.60 | 5.95 | – | 1.443", "4.35 | 7.18 | – | 2.654"]}, "host_crystal": {"primitive_cell_Å": ["2.7734 -2.7734 0.0000", "-2.7734 0.0000 -2.7734", "2.7734 2.7734 0.0000"], "supercell_matrix": [[3, 6, 3], [3, 0, 3], [3, 0, -3]], "nearest_image_Å": 16.6, "means_over_directions_in_HSE06": {"optical_permittivity": 12.37, "static_permittivity": 12.4}, "masses_of_one_band_and_valley_in_HSE06": {"electron": {"density_of_states": 0.33, "harmonic_mean": 0.26}, "hole": {"density_of_states": 0.46, "harmonic_mean": 0.16}}}, "notes_on_the_results": {"notes_with_values_in_HSE06_unless_they_name_another_method": ["In HISS the range of the hole's barrier includes an extension from a point at which two orbitals seem to mix, which tends to be too high.", "In HISS the curves leave out one or more points at or between the minima, from where the energy or slope breaks from their trend, so barriers beyond that are less sure.", "In r²SCAN a carrier spread over the cell on relaxing, so there are no values."]}, "run_times": ["HSE06 relaxation and search for lower electronic states in our DFT code, 3 runs (216 atoms): 31 to 57 s each on one H100.", "HSE06 in our DFT code: both charges' relaxations, the points of both curves, and the searches for lower electronic states (216 atoms): 346 s on one H100.", "HSE06 relaxation of the perfect supercell, and band edges in the primitive cell, in our DFT code (216 atoms): 20 s on one H200.", "HSE06 electron–phonon couplings with the band edges in our DFT code (216 atoms): 306 s on one H100.", "DD-r²SCAN in our DFT code: both charges' relaxations, the points of both curves, and the searches for lower electronic states (216 atoms): 492 s on one H100.", "DD-r²SCAN relaxation of the perfect supercell, and band edges in the primitive cell, in our DFT code (216 atoms): 28 s on one H200.", "HISS in our DFT code: both charges' relaxations, the points of both curves, and the searches for lower electronic states (216 atoms): 360 s on one H100.", "HISS relaxation of the perfect supercell, and band edges in the primitive cell, in our DFT code (216 atoms): 24 s on one H200.", "r²SCAN in our DFT code: both charges' relaxations, the points of both curves, and the searches for lower electronic states (216 atoms): 2,482 s on 32 vCPUs (AMD EPYC).", "r²SCAN relaxation of the perfect supercell, and band edges in the primitive cell, in our DFT code (216 atoms): 45 s on 32 vCPUs (AMD EPYC)."]}